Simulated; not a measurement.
{"material": "amorphous Hf₇₉Al₁₃Zr₈ oxynitride with 29% N", "family": "amorphous high-κ oxides", "design": {"base": "Hf", "second": "Zr", "second_percent": 8, "third": "Al", "third_percent": 13, "fourth": null, "fourth_percent": 0, "nitrogen": 29}, "nominal_atomic_percent": {"Al": 4.83, "Hf": 29.37, "N": 18.22, "O": 44.61, "Zr": 2.97}, "method": "One cell of this glass, which learned potentials quenched from the melt and DFT then relaxed. One cell's values scatter about the glass's. Springs kept the hot anions from pairing. So fast a quench leaves more disorder than a real glass has, and the composition may really crystallise or unmix. VASP then calculated the cells in r²SCAN+rVV10 at one k-point, without spin. A cell counts as relaxed if no force is over 0.15 eV/Å. A learned potential proposes how the ions follow a strain or a field, and directions in which it slides are pinned. That can leave one cell's modulus a fifth too high. The moduli are Voigt's averages, an upper bound. Neighbours are counted within 1.32 times the cation's usual distance to its three nearest anions, and their means are over the cations. The mean bond length averages each kind of bond's median. The formation energy is from the elements' crystals and molecules, whose runs had their own cutoff and k-meshes, with no correction. The electrons' responses are plain r²SCAN's. The spectrum is of independent electrons on a finer mesh, with the empty bands raised by HSE06's shift. Tauc's line is fitted where α is 30,000 to 200,000 per cm, and no gap is given where it ends well below the cells' lowest transitions. The index is at 633 nm, from ε∞ in a finite field, with that spectrum's dispersion.", "check_against_measurements": {"summary": "Against measurements on dense films and bulk glasses of oxides and oxynitrides, this method's mean error, and its root-mean-square error in a change, were: density 1% low and 5% (45 cases); Young's modulus 18% low and 21% (29 cases); index 1% high and 3% (34 cases); dielectric constant κ 3% low and 37% (76 cases); Tauc gap 13% low and 23% (31 cases, and 1 with no value). Over amorphous materials of all sorts, they were 1% high and 2% for 50 bond lengths, and 1% high and 13% for 53 coordination numbers. No formation energy or thermal conductivity was compared.", "properties": {"density": {"bar": "met", "least_change_taken_as_resolved": "12%"}, "Young's modulus": {"bar": "missed, with an error in a change of 21% (23% among films), against a bar of 11% and 64% for predicting no change", "least_change_taken_as_resolved": "26%"}, "refractive index": {"bar": "missed, with an error in a change of 4.1% among films, against a bar of 3.5% and 19% for predicting no change", "least_change_taken_as_resolved": "7%"}, "dielectric constant κ": {"bar": "missed, with an error in a change of 37% (45% among films), against a bar of 15% and 90% for predicting no change", "least_change_taken_as_resolved": "57%"}, "Tauc gap": {"bar": "missed, with an error in a change of 23%, against a bar of 9% and 39% for predicting no change", "least_change_taken_as_resolved": "26%"}, "mean bond length": {"bar": "missed, with an error in a change of 2.7% among films, against a bar of 2% and 22% for predicting no change", "least_change_taken_as_resolved": "4%"}, "mean coordination number": {"bar": "missed, with an error in a change of 13% (15% among films), against a bar of 10% and 69% for predicting no change", "least_change_taken_as_resolved": "17%"}}}, "atoms_in_the_cell": {"Al": 5, "Hf": 30, "N": 19, "O": 45, "Zr": 3}, "density_g_per_cm3": 8.639, "youngs_modulus_gpa": 169.349, "mean_coordination": 5.816, "mean_bond_length_angstrom": 2.105, "formation_energy_ev_per_atom": -3.028, "bulk_modulus_gpa": 150.987, "shear_modulus_gpa": 64.486, "failures": [], "structure_from_the_learned_potential": {"cubic_cell_side_angstrom": 10.924, "positions_angstrom": {"Al": [[1.998, 0.119, 5.091], [0.62, 6.574, 1.61], [1.125, 5.514, 8.348], [8.197, 8.866, 6.715], [1.914, 8.272, 0.258]], "Hf": [[4.859, 9.785, 6.796], [6.296, 9.187, 3.722], [2.103, 0.449, 1.671], [5.602, 4.366, 2.417], [10.389, 0.95, 3.331], [3.842, 4.01, 10.628], [9.772, 8.013, 9.699], [9.665, 0.789, 0.085], [5.264, 1.943, 4.941], [4.333, 9.654, 10.133], [8.709, 6.078, 7.215], [2.43, 3.577, 2.537], [0.108, 3.197, 5.845], [5.386, 6.415, 4.892], [10.808, 0.314, 7.556], [7.977, 6.575, 1.975], [2.999, 4.745, 5.676], [7.354, 9.322, 0.484], [9.389, 3.191, 8.952], [5.586, 1.361, 1.99], [9.833, 8.342, 3.963], [6.948, 4.795, 10.561], [2.718, 8.303, 3.827], [4.32, 7.078, 1.36], [6.328, 1.302, 10.103], [3.489, 1.68, 7.554], [3.847, 6.722, 8.638], [8.0, 4.022, 4.682], [0.555, 8.107, 6.733], [1.257, 2.447, 9.718]], "N": [[4.252, 3.177, 6.394], [10.383, 2.827, 10.83], [3.525, 7.693, 10.41], [8.224, 1.55, 9.45], [4.06, 2.313, 2.962], [0.351, 7.392, 10.882], [2.24, 7.523, 1.97], [7.111, 5.555, 3.568], [5.879, 3.156, 0.442], [6.13, 5.983, 1.052], [2.261, 10.375, 3.397], [0.244, 0.725, 9.49], [6.949, 2.877, 5.978], [4.921, 7.771, 3.314], [9.416, 7.77, 5.845], [9.658, 2.157, 7.13], [7.84, 8.607, 2.564], [3.716, 4.959, 1.548], [7.958, 4.653, 8.661]], "O": [[10.659, 9.179, 8.218], [4.56, 0.584, 0.417], [5.734, 0.159, 3.59], [10.019, 6.809, 2.574], [8.169, 7.427, 10.921], [7.244, 0.411, 0.961], [0.776, 4.826, 1.868], [8.571, 4.759, 0.992], [6.626, 8.724, 5.717], [2.062, 7.079, 7.707], [2.397, 2.697, 0.575], [6.313, 10.225, 9.689], [0.314, 3.999, 8.81], [9.144, 9.781, 10.51], [0.117, 10.895, 1.537], [1.499, 1.904, 7.442], [4.576, 5.807, 6.831], [5.21, 5.07, 9.315], [9.758, 3.027, 4.042], [9.59, 10.269, 4.116], [0.83, 8.066, 4.636], [8.724, 10.52, 7.017], [1.248, 10.049, 6.422], [3.332, 2.543, 9.309], [5.851, 2.2, 8.356], [1.299, 4.754, 6.705], [2.581, 5.165, 9.411], [6.667, 2.758, 3.329], [8.105, 7.808, 8.149], [5.405, 8.888, 0.859], [6.056, 0.43, 6.259], [10.531, 6.53, 8.146], [2.426, 9.989, 0.171], [1.769, 3.738, 4.463], [0.578, 1.262, 5.101], [9.169, 1.728, 1.943], [3.802, 8.905, 5.511], [3.58, 0.661, 5.713], [9.544, 4.704, 5.92], [3.911, 10.775, 8.36], [6.982, 5.586, 6.159], [0.972, 2.116, 2.485], [4.736, 4.635, 4.274], [3.147, 6.485, 4.786], [4.908, 8.403, 8.263]], "Zr": [[10.077, 3.576, 1.687], [7.663, 1.329, 7.271], [5.91, 4.161, 7.367]]}}, "structure_relaxed_by_dft": {"cubic_cell_side_angstrom": 10.906, "positions_angstrom": {"Al": [[1.995, 0.118, 5.1], [0.625, 6.542, 1.61], [1.122, 5.502, 8.341], [8.184, 8.845, 6.686], [1.9, 8.246, 0.246]], "Hf": [[4.848, 9.776, 6.792], [6.307, 9.194, 3.697], [2.036, 0.432, 1.652], [5.593, 4.367, 2.445], [10.357, 0.965, 3.363], [3.829, 3.986, 10.611], [9.754, 7.992, 9.669], [9.561, 0.791, 0.12], [5.262, 1.945, 4.92], [4.317, 9.626, 10.106], [8.694, 6.073, 7.185], [2.433, 3.555, 2.538], [0.124, 3.206, 5.856], [5.398, 6.453, 4.904], [10.795, 0.299, 7.553], [7.968, 6.58, 1.975], [3.005, 4.75, 5.655], [7.336, 9.292, 0.427], [9.358, 3.203, 8.956], [5.64, 1.39, 1.968], [9.855, 8.329, 3.944], [6.935, 4.821, 10.536], [2.723, 8.293, 3.817], [4.309, 7.067, 1.35], [6.258, 1.306, 10.05], [3.489, 1.69, 7.545], [3.845, 6.69, 8.622], [7.995, 4.023, 4.677], [0.562, 8.086, 6.725], [1.242, 2.42, 9.702]], "N": [[4.248, 3.18, 6.372], [10.361, 2.793, 10.835], [3.507, 7.675, 10.389], [8.18, 1.566, 9.426], [4.13, 2.357, 2.975], [0.339, 7.356, 10.861], [2.227, 7.509, 1.964], [7.089, 5.58, 3.576], [5.873, 3.15, 0.431], [6.118, 5.976, 1.071], [2.219, 10.373, 3.396], [0.21, 0.718, 9.49], [6.939, 2.875, 5.96], [4.908, 7.788, 3.308], [9.409, 7.758, 5.82], [9.637, 2.162, 7.136], [7.842, 8.609, 2.524], [3.711, 4.94, 1.54], [7.923, 4.655, 8.624]], "O": [[10.645, 9.162, 8.202], [4.592, 0.569, 0.427], [5.759, 0.178, 3.562], [10.008, 6.777, 2.574], [8.125, 7.39, 10.865], [7.287, 0.413, 0.899], [0.793, 4.8, 1.88], [8.55, 4.75, 0.974], [6.609, 8.665, 5.683], [2.06, 7.057, 7.702], [2.396, 2.648, 0.605], [6.303, 10.199, 9.643], [0.3, 3.992, 8.796], [9.136, 9.754, 10.475], [0.062, 10.872, 1.548], [1.489, 1.904, 7.469], [4.579, 5.806, 6.816], [5.192, 5.067, 9.31], [9.757, 3.008, 4.064], [9.557, 10.248, 4.131], [0.84, 8.052, 4.645], [8.718, 10.492, 7.0], [1.26, 10.024, 6.424], [3.33, 2.504, 9.324], [5.806, 2.176, 8.3], [1.31, 4.752, 6.702], [2.57, 5.14, 9.397], [6.712, 2.785, 3.318], [8.091, 7.799, 8.121], [5.394, 8.868, 0.841], [6.066, 0.406, 6.227], [10.511, 6.512, 8.133], [2.412, 9.964, 0.163], [1.772, 3.717, 4.464], [0.573, 1.252, 5.137], [9.131, 1.743, 1.971], [3.789, 8.911, 5.499], [3.581, 0.662, 5.714], [9.552, 4.703, 5.916], [3.913, 10.768, 8.355], [6.986, 5.568, 6.136], [0.967, 2.088, 2.507], [4.727, 4.67, 4.281], [3.148, 6.504, 4.782], [4.876, 8.385, 8.26]], "Zr": [[10.056, 3.575, 1.695], [7.67, 1.318, 7.249], [5.898, 4.16, 7.343]]}}, "run_times": ["melt and quench on the learned potential PET-MAD-S 1.6 (with VASP's single points, to correct its pressure), 6 runs (97 to 105 atoms): 6,064 to 9,995 s each on 4 vCPUs (AMD EPYC).", "r²SCAN+rVV10 relaxation in VASP, 6 runs (97 to 105 atoms): 287 to 5,844 s each on 16 vCPUs (AMD EPYC, Intel Xeon).", "r²SCAN response to a field in VASP, 4 runs (102 to 105 atoms): 1,076 to 2,363 s each on 16 vCPUs (AMD EPYC, Intel Xeon).", "r²SCAN+rVV10 force constants in VASP, 4 runs (102 to 105 atoms): 569 to 1,011 s each on 16 vCPUs (AMD EPYC, Intel Xeon).", "r²SCAN+rVV10 elastic constants in VASP, 6 runs (97 to 105 atoms): 677 to 1,473 s each on 16 vCPUs (AMD EPYC, Intel Xeon).", "HSE06 levels in VASP, 4 runs (102 to 105 atoms): 155 to 333 s each on 16 vCPUs (AMD EPYC).", "r²SCAN optical spectrum in VASP, 4 runs (102 to 105 atoms): 485 to 986 s each on 16 vCPUs (AMD EPYC, Intel Xeon)."]}